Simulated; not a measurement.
{"formula": "NiV2S6", "space_group": "C2/m", "property": "band gap", "method": {"name": "HSE06, without phonons or spin–orbit coupling", "program": "dft", "known_error": "In our tests HSE06 closed several narrow gaps, of up to 0.3 eV, and an optical one of 0.75 eV. A zero can also be false where the real crystal has a lower symmetry."}, "notes": ["The calculation keeps the crystal's symmetry, so it could miss a gap that needs orbitals or charges to order, or atoms to pair."], "structure": {"cell": {"a": 11.747, "b": 3.086, "c": 9.548, "beta": 117.4}, "sites": [["Ni", "2a", 0, 0, 0], ["V", "4i", 0.3234, 0, 0.7112], ["S", "4i", 0.0078, 0, 0.2325], ["S", "4i", 0.2081, 0, 0.1248], ["S", "4i", 0.3337, 0, 0.4582]], "relaxed_in": "r²SCAN+rVV10", "starting_structure": "a calculated one from the Alexandria database"}, "values": {"band_gap_eV": 0.0}, "ground_state": {"method": "r²SCAN+rVV10", "program": "dft", "energy_above_hull_meV_per_atom": 97, "band_gap_eV": 0.0, "magnetic_order": "none"}, "run_times": {"this_property": ["HSE06 single point with band energies (9 atoms, 108 k-points, bands at 12 k-points): 20 s on 16 vCPUs (AMD EPYC).", "HSE06 single point (9 atoms, 108 k-points): 18 s on 16 vCPUs (AMD EPYC).", "Together these used 10 vCPU-minutes."]}}